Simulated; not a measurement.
{"material": "amorphous Hf₃₉Al₃₄Si₂₇ oxide", "family": "amorphous high-κ oxides", "design": {"base": "Hf", "second": "Al", "second_percent": 34, "third": "Si", "third_percent": 27, "fourth": null, "fourth_percent": 0, "nitrogen": 0}, "nominal_atomic_percent": {"Al": 12.01, "Hf": 13.78, "O": 64.66, "Si": 9.54}, "method": "One cell of this glass, which learned potentials quenched from the melt and DFT then relaxed. One cell's values scatter about the glass's. Springs kept the hot anions from pairing. So fast a quench leaves more disorder than a real glass has, and the composition may really crystallise or unmix. VASP then calculated the cells in r²SCAN+rVV10 at one k-point, without spin. A cell counts as relaxed if no force is over 0.15 eV/Å. A learned potential proposes how the ions follow a strain or a field, and directions in which it slides are pinned. That can leave one cell's modulus a fifth too high. The moduli are Voigt's averages, an upper bound. Neighbours are counted within 1.32 times the cation's usual distance to its three nearest anions, and their means are over the cations. The mean bond length averages each kind of bond's median. The formation energy is from the elements' crystals and molecules, whose runs had their own cutoff and k-meshes, with no correction. The electrons' responses are plain r²SCAN's. The spectrum is of independent electrons on a finer mesh, with the empty bands raised by HSE06's shift. Tauc's line is fitted where α is 30,000 to 200,000 per cm, and no gap is given where it ends well below the cells' lowest transitions. The index is at 633 nm, from ε∞ in a finite field, with that spectrum's dispersion.", "check_against_measurements": {"summary": "Against measurements on dense films and bulk glasses of oxides and oxynitrides, this method's mean error, and its root-mean-square error in a change, were: density 1% low and 5% (45 cases); Young's modulus 18% low and 21% (29 cases); index 1% high and 3% (34 cases); dielectric constant κ 3% low and 37% (76 cases); Tauc gap 13% low and 23% (31 cases, and 1 with no value). Over amorphous materials of all sorts, they were 1% high and 2% for 50 bond lengths, and 1% high and 13% for 53 coordination numbers. No formation energy or thermal conductivity was compared.", "properties": {"density": {"bar": "met", "least_change_taken_as_resolved": "12%"}, "Young's modulus": {"bar": "missed, with an error in a change of 21% (23% among films), against a bar of 11% and 64% for predicting no change", "least_change_taken_as_resolved": "26%"}, "refractive index": {"bar": "missed, with an error in a change of 4.1% among films, against a bar of 3.5% and 19% for predicting no change", "least_change_taken_as_resolved": "7%"}, "dielectric constant κ": {"bar": "missed, with an error in a change of 37% (45% among films), against a bar of 15% and 90% for predicting no change", "least_change_taken_as_resolved": "57%"}, "Tauc gap": {"bar": "missed, with an error in a change of 23%, against a bar of 9% and 39% for predicting no change", "least_change_taken_as_resolved": "26%"}, "mean bond length": {"bar": "missed, with an error in a change of 2.7% among films, against a bar of 2% and 22% for predicting no change", "least_change_taken_as_resolved": "4%"}, "mean coordination number": {"bar": "missed, with an error in a change of 13% (15% among films), against a bar of 10% and 69% for predicting no change", "least_change_taken_as_resolved": "17%"}}}, "atoms_in_the_cell": {"Al": 12, "Hf": 14, "O": 64, "Si": 9}, "density_g_per_cm3": 5.805, "youngs_modulus_gpa": 128.779, "mean_coordination": 5.343, "mean_bond_length_angstrom": 1.934, "formation_energy_ev_per_atom": -3.341, "bulk_modulus_gpa": 112.007, "shear_modulus_gpa": 49.213, "failures": [], "structure_from_the_learned_potential": {"cubic_cell_side_angstrom": 10.553, "positions_angstrom": {"Al": [[5.405, 4.01, 7.279], [1.613, 3.861, 3.224], [9.436, 3.297, 5.193], [3.128, 3.506, 0.308], [8.6, 9.031, 4.632], [4.52, 8.128, 6.111], [5.923, 0.983, 9.196], [8.679, 8.787, 1.208], [5.409, 10.022, 4.369], [0.974, 2.352, 9.891], [5.215, 6.634, 8.129], [7.964, 0.92, 3.4]], "Hf": [[4.268, 1.25, 6.711], [6.876, 3.218, 0.933], [4.645, 4.782, 2.415], [3.067, 0.052, 10.236], [5.806, 7.457, 1.05], [2.901, 4.91, 5.925], [2.515, 8.043, 1.119], [0.19, 0.4, 7.252], [0.671, 9.569, 3.096], [0.594, 5.033, 8.586], [8.265, 2.847, 8.475], [7.951, 6.224, 9.571], [10.31, 7.869, 6.647], [7.731, 5.807, 6.289]], "O": [[7.914, 7.245, 0.756], [8.522, 3.252, 1.976], [0.106, 7.418, 4.634], [10.057, 9.75, 5.382], [10.195, 5.837, 2.372], [8.363, 7.655, 5.676], [2.411, 2.999, 4.527], [5.826, 3.356, 3.16], [4.889, 8.188, 4.225], [6.27, 4.21, 5.607], [3.959, 5.523, 4.154], [5.904, 7.097, 6.539], [1.836, 9.963, 1.43], [3.955, 3.235, 6.489], [5.096, 0.624, 0.279], [9.136, 9.018, 2.948], [6.713, 9.268, 1.549], [2.716, 4.081, 1.927], [4.744, 10.508, 2.845], [1.196, 4.554, 6.784], [0.007, 8.132, 1.193], [5.551, 1.562, 5.074], [2.254, 8.106, 3.223], [2.634, 1.869, 0.205], [4.84, 3.73, 0.541], [0.09, 2.018, 5.716], [9.076, 1.227, 7.815], [10.186, 3.294, 9.006], [9.333, 6.156, 7.616], [9.267, 5.124, 4.757], [1.458, 9.147, 7.081], [1.518, 0.575, 3.903], [6.279, 5.589, 1.765], [7.231, 10.134, 4.364], [4.193, 0.566, 8.579], [2.119, 8.803, 9.642], [8.703, 9.741, 10.313], [1.988, 3.965, 9.602], [9.952, 5.973, 10.172], [9.537, 9.302, 7.886], [7.616, 7.908, 8.616], [4.231, 8.793, 0.471], [5.69, 6.664, 9.825], [0.007, 3.178, 3.455], [1.384, 5.308, 4.177], [1.205, 0.847, 8.96], [2.274, 1.067, 6.355], [0.31, 2.483, 0.943], [7.791, 4.271, 10.062], [3.072, 7.162, 5.539], [9.58, 0.909, 2.696], [7.214, 1.887, 10.043], [6.874, 1.232, 2.061], [8.569, 3.777, 6.693], [4.035, 6.861, 2.158], [1.293, 6.922, 7.983], [7.946, 2.384, 4.487], [4.646, 9.914, 5.963], [4.15, 5.316, 7.59], [6.693, 5.207, 7.972], [3.875, 7.986, 7.872], [1.685, 6.286, 0.642], [6.866, 10.306, 8.418], [5.951, 2.401, 7.897]], "Si": [[10.46, 5.964, 3.98], [0.113, 6.52, 0.969], [5.788, 0.077, 1.643], [3.567, 7.216, 3.892], [6.348, 2.9, 4.626], [2.272, 8.219, 8.151], [8.143, 9.425, 8.834], [1.571, 1.703, 5.035], [9.873, 2.434, 2.147]]}}, "structure_relaxed_by_dft": {"cubic_cell_side_angstrom": 10.545, "positions_angstrom": {"Al": [[5.392, 4.004, 7.272], [1.621, 3.856, 3.218], [9.428, 3.292, 5.195], [3.123, 3.527, 0.289], [8.591, 9.019, 4.637], [4.529, 8.122, 6.102], [5.902, 0.972, 9.207], [8.672, 8.793, 1.208], [5.41, 10.055, 4.385], [0.975, 2.358, 9.874], [5.216, 6.619, 8.118], [7.971, 0.918, 3.395]], "Hf": [[4.269, 1.247, 6.722], [6.869, 3.24, 0.94], [4.636, 4.79, 2.397], [3.044, 0.061, 10.246], [5.803, 7.467, 1.041], [2.893, 4.904, 5.911], [2.509, 8.042, 1.118], [0.199, 0.394, 7.245], [0.66, 9.553, 3.114], [0.563, 5.018, 8.55], [8.24, 2.821, 8.471], [7.936, 6.213, 9.576], [10.304, 7.848, 6.645], [7.723, 5.795, 6.284]], "O": [[7.905, 7.254, 0.76], [8.521, 3.254, 1.979], [0.104, 7.421, 4.621], [10.057, 9.741, 5.369], [10.162, 5.835, 2.366], [8.36, 7.643, 5.676], [2.41, 3.006, 4.533], [5.824, 3.371, 3.154], [4.888, 8.194, 4.225], [6.265, 4.2, 5.608], [3.956, 5.517, 4.149], [5.903, 7.08, 6.526], [1.836, 9.959, 1.439], [3.952, 3.228, 6.475], [5.077, 0.632, 0.291], [9.119, 9.008, 2.949], [6.714, 9.277, 1.539], [2.717, 4.075, 1.92], [4.741, 10.511, 2.854], [1.174, 4.534, 6.75], [0.016, 8.128, 1.2], [5.542, 1.551, 5.06], [2.252, 8.097, 3.226], [2.632, 1.89, 0.195], [4.835, 3.743, 0.523], [0.084, 2.01, 5.714], [9.069, 1.207, 7.82], [10.172, 3.278, 8.997], [9.336, 6.138, 7.606], [9.265, 5.118, 4.762], [1.456, 9.136, 7.076], [1.532, 0.563, 3.914], [6.285, 5.572, 1.726], [7.233, 10.133, 4.361], [4.179, 0.555, 8.582], [2.124, 8.782, 9.639], [8.722, 9.738, 10.299], [1.979, 3.976, 9.575], [9.944, 5.978, 10.156], [9.535, 9.287, 7.866], [7.628, 7.894, 8.605], [4.235, 8.793, 0.479], [5.684, 6.661, 9.815], [0.014, 3.172, 3.46], [1.389, 5.313, 4.156], [1.202, 0.836, 8.963], [2.272, 1.072, 6.365], [0.314, 2.496, 0.936], [7.802, 4.257, 10.044], [3.067, 7.158, 5.54], [9.589, 0.906, 2.695], [7.193, 1.884, 10.049], [6.869, 1.246, 2.069], [8.56, 3.765, 6.696], [4.043, 6.862, 2.157], [1.302, 6.901, 7.974], [7.943, 2.384, 4.48], [4.645, 9.909, 5.975], [4.139, 5.308, 7.579], [6.677, 5.2, 7.969], [3.88, 7.975, 7.861], [1.688, 6.27, 0.667], [6.853, 10.293, 8.424], [5.938, 2.392, 7.896]], "Si": [[10.45, 5.961, 3.969], [0.111, 6.513, 0.967], [5.782, 0.09, 1.65], [3.563, 7.214, 3.891], [6.344, 2.897, 4.616], [2.278, 8.204, 8.142], [8.145, 9.42, 8.822], [1.572, 1.703, 5.037], [9.874, 2.438, 2.146]]}}, "run_times": ["melt and quench on the learned potential PET-MAD-S 1.6 (with VASP's single points, to correct its pressure), 6 runs (99 to 102 atoms): 6,218 to 6,604 s each on 4 vCPUs (AMD EPYC).", "r²SCAN+rVV10 relaxation in VASP, 6 runs (99 to 102 atoms): 221 to 471 s each on 16 vCPUs (AMD EPYC, Intel Xeon).", "r²SCAN response to a field in VASP, 4 runs (99 to 102 atoms): 772 to 1,928 s each on 16 vCPUs (AMD EPYC, Intel Xeon).", "r²SCAN+rVV10 force constants in VASP, 4 runs (99 to 102 atoms): 394 to 678 s each on 16 vCPUs (AMD EPYC, Intel Xeon).", "r²SCAN+rVV10 elastic constants in VASP, 6 runs (99 to 102 atoms): 694 to 1,423 s each on 16 vCPUs (AMD EPYC, Intel Xeon).", "HSE06 levels in VASP, 4 runs (99 to 102 atoms): 141 to 154 s each on 16 vCPUs (AMD EPYC, Intel Xeon).", "r²SCAN optical spectrum in VASP, 4 runs (99 to 102 atoms): 380 to 671 s each on 16 vCPUs (AMD EPYC, Intel Xeon).", "r²SCAN response to a field in VASP (again, by damped steps, as the Born charges had missed their sum rule) (99 atoms): 1,523 s on 16 vCPUs (AMD EPYC)."]}